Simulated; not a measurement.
{"formula": "B2O3", "space_group": "P3_121", "property": "surface energy and band edges", "of": {"face": "(1 0 -1 0)", "terminations": ["BO (out of BO2), with BO at 0.89 Å, O at 1.09 Å, O at 1.43 Å, BO at 1.64 Å, B at 2.28 Å, BO2 at 2.55 Å and O at 3.15 Å beneath it as cut", "B, with O (out of BO2) at 0.32 Å and O at 0.86 Å beneath it as cut"]}, "method": {"name": "r²SCAN on a slab, with HSE06 for the band edges that are marked so", "program": "dft", "known_error": "In our tests on ten faces, ionisation energies were on average 0.4 eV off in HSE06 and 0.8 in r²SCAN, and up to 1.1 and 1.7 too low (MgO), and seven faces' affinities 0.3 and 0.4 eV off on average, and up to 0.9 and 1.2; the surface energy is untested."}, "notes": ["The band edges are the crystal's own, and leave out the face's states in the gap, which either side may hold.", "The cut isn't flat, but goes round some atoms.", "The cut breaks 5.5 B–O (1.37 Å) bonds per nm², for the two new faces together.", "The slab's two sides differ, so its energy and stress are their means, and any pair of numbers is in the order of the terminations.", "The slab is bare and stoichiometric. A learned potential (PET-OMat) chose its cut and starting positions, from which r²SCAN relaxed it, with its middle held. A reconstruction may have been missed.", "The remaining notes are on the crystal's structure and ground state.", "The gap in r²SCAN is typically 20 to 30% too narrow, by our tests."], "caution": "Some of these results are doubtful; see the notes after them.", "structure": {"cell": {"a": 4.346, "c": 8.398}, "sites": [["B", "6c", 0.1682, 0.3977, 0.8914], ["O", "3a", 0.8398, 0, "1/3"], ["O", "6c", 0.1431, 0.5454, 0.462]], "relaxed_in": "r²SCAN", "starting_structure": "a measured one from the Crystallography Open Database", "slab": {"atoms": 75, "thickness_A": 18.8, "surface_cell": {"a": 4.35, "b": 8.4, "gamma": 90.0}}}, "values": {"mean_surface_energy_J_per_m2": 0.55, "ionisation_energy_eV": [9.05, 8.78], "electron_affinity_eV": [1.7, 1.43], "ionisation_energy_hse06_eV": [9.95, 9.67], "electron_affinity_hse06_eV": [1.49, 1.22], "filled_surface_states_above_valence_top_eV": 0.27, "mean_tensile_surface_stress_averaged_over_directions_N_per_m": -2.1, "outer_atoms_move_out_from_slab_middle_A": [{"O": -1.16, "B": -1.6}, {"B": -1.41}]}, "measured": ["Measured on B2O3 (phase not stated): mean surface energy 0.096 J/m² (solid)."], "ground_state": {"method": "r²SCAN", "program": "dft", "energy_above_hull_meV_per_atom": 0, "magnetic_order": "none"}, "notes_on_the_results": {"notes": ["Relaxing forms new B–O bonds of 1.36 Å in place of severed ones.", "It moves O atoms by up to 1.9 Å, so the values are of a face that has rearranged, and may no longer end as it was cut.", "The surface energy isn't converged with thickness: a thinner slab gives 0.63 J/m².", "The gap is wider than any in our tests, so the band edges may be off by more than in those."]}, "run_times": {"this_property": ["The learned potential PET-OMat, first guess at the structure, which DFT may not use (15 atoms): 14 s on 4 vCPUs (AMD EPYC).", "The learned potential PET-OMat, screening and relaxations of candidate slabs, 2 runs (at most 128 atoms): 5.1 min (1 face) and 18 min (13 faces) on 16 vCPUs (AMD EPYC).", "r²SCAN relaxation in a fixed cell, 2 runs (8 k-points, cell with vacuum, 7 steps): 16 s (45 atoms) and 17 s (60 atoms) on 16 vCPUs (AMD EPYC).", "r²SCAN single point, 4 runs: from 7 s (15 atoms, 105 k-points) to 53 s (60 atoms, 15 k-points, cell with vacuum) on 4 vCPUs, summing to 1.9 min.", "r²SCAN relaxation in a fixed cell, 2 runs (8 k-points, cell with vacuum, 8 steps): 38 s (90 atoms) and 39 s (75 atoms) on 16 vCPUs (AMD EPYC).", "r²SCAN single point, 6 runs: from 11 s (60 atoms, 9 k-points, cell with vacuum) to 2.2 min (75 atoms, 91 k-points, cell with vacuum) on 16 vCPUs (AMD EPYC), summing to 4.8 min.", "r²SCAN single point (45 atoms, 6 k-points, cell with vacuum): 26 s on 4 vCPUs (AMD EPYC).", "r²SCAN single point with band energies, 2 runs (15 k-points, cell with vacuum): 56 s (90 atoms, bands at 24 k-points) and 67 s (75 atoms, bands at 35 k-points) on 16 vCPUs (AMD EPYC).", "r²SCAN single point with band energies (15 atoms, 75 k-points, bands at 1 k-point): 6 s on 4 vCPUs (AMD EPYC).", "HSE06 single point with band energies (15 atoms, 75 k-points, bands at 2 k-points): 16 s on 16 vCPUs (AMD EPYC).", "HSE06 single point, 2 runs (cell with vacuum): 41 s (45 atoms, 6 k-points) and 58 s (60 atoms, 9 k-points) on 16 vCPUs (AMD EPYC).", "Together these used 9.2 vCPU-hours.", "These runs were for 2 cuts of its faces together."]}}